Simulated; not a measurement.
{"formula": "Na2Er2B2TeO10", "space_group": "P2_1/c", "property": "phonon spectrum", "method": {"name": "harmonic phonons by finite displacements in r²SCAN", "program": "Our DFT code for the forces and phonopy 4.13 for the interpolation, with our own scripts for the force constants and sums", "known_error": "In our tests of r²SCAN on insulators without moments, the highest optical frequency at Γ, without any longitudinal shift, was typically 1.3% from the measured one (91 crystals) and the entropy at 298 K 1.2% (62), with nine in ten within about 6 and 4%, but one soft polar mode was 30% too low."}, "notes": ["The force constants are from frozen waves at 8 distinct wavevectors, on a superlattice that is at least 12 Å across.", "The LO–TO splitting is from Born charges and ε∞ found by perturbation theory in our DFT code with r²SCAN.", "The optical frequencies at Γ are without the shift of the longitudinal modes.", "The sums over the modes are given whether or not the crystal survives to each temperature, and leave out anharmonicity and thermal expansion.", "The sums also lack the part of the 4f electrons that are held in the core.", "An instability between the calculated wavevectors could be missed, as could a weak one to a uniform strain.", "The Debye temperature is that of a Debye spectrum with the same mean frequency, and can lie far from the usual one, which rests on the sound waves.", "The dispersion's lines are in the reciprocal axes of the conventional cell, and run from Γ up to the wave that doubles the primitive cell. A point with * is interpolated, which is least sure for the lowest branches, and can make a real mode imaginary. At ζ = 0 the longitudinal modes have their shift for that direction. Only the lowest and the highest modes are listed, and … stands for the rest.", "Wavevectors q are in the reciprocal axes of the conventional cell.", "Our tests of these vibrations against measurement had no crystal with a partly filled 4f shell in the core.", "The values leave out spin–orbit coupling.", "The remaining notes are on the crystal's structure and ground state.", "Er is calculated as trivalent, with its 4f electrons held in the core, so their moment and levels are left out. Its PAW file is pslibrary's, regenerated with an added f projector that was set by agreement with VASP.", "The gap in r²SCAN is usually too narrow, but the 4f levels that are left out, above all Pr's and Tb's, can really lie inside a wide gap, and make the real one narrower still.", "The ground state's values with spin–orbit coupling are our DFT code's without it, plus the changes that VASP finds in r²SCAN, since our DFT code can't add it with our PAW files that hold 4f electrons in the core."], "structure": {"cell": {"a": 6.267, "b": 9.862, "c": 6.685, "beta": 103.7}, "sites": [["Na", "4e", 0.414, 0.1106, 0.8308], ["Er", "4e", 0.1263, 0.6667, 0.0225], ["B", "4e", 0.3372, 0.0998, 0.372], ["Te", "2a", 0, 0, 0], ["O", "4e", 0.006, 0.1508, 0.8219], ["O", "4e", 0.1609, 0.6167, 0.3628], ["O", "4e", 0.1975, 0.0609, 0.4905], ["O", "4e", 0.2915, 0.0615, 0.1622], ["O", "4e", 0.4794, 0.6726, 0.0542]], "relaxed_in": "r²SCAN", "starting_structure": "a measured one from the Crystallography Open Database"}, "values": {"has_imaginary_modes": false, "highest_frequency_cm-1": 1473, "optical_frequencies_at_gamma_cm-1": [71, 74, 88, 101, 103, 107, 111, 111, 134, 134, 137, 139, 142, 142, 150, 151, 158, 159, 159, 162, 168, 170, 170, 181, 183, 184, 188, 194, 194, 217, 219, 242, 243, 250, 266, 268, 270, 275, 279, 284, 290, 291, 298, 303, 310, 313, 315, 322, 323, 353, 366, 370, 377, 383, 385, 387, 400, 401, 402, 405, 407, 413, 416, 480, 483, 485, 516, 594, 613, 615, 615, 616, 639, 646, 648, 648, 653, 654, 674, 698, 710, 714, 715, 726, 746, 747, 766, 944, 946, 959, 961, 1184, 1189, 1202, 1222, 1355, 1357, 1365, 1380], "highest_longitudinal_frequency_at_gamma_cm-1": 1468, "frequencies_at_zone_boundary_cm-1": {"q = (1/2, 0, 0)": [45, 52, 84, 87, 97, 99, 101, 104, 112, 113, 119, 119, 123, 136, 139, 144, 146, 151, 156, 157, 158, 160, 172, 177, 179, 183, 183, 184, 189, 190, 190, 206, 221, 223, 235, 245, 251, 264, 265, 270, 271, 275, 276, 286, 303, 303, 307, 310, 313, 317, 317, 323, 356, 361, 372, 383, 383, 383, 384, 404, 405, 409, 418, 421, 423, 451, 475, 479, 483, 512, 596, 609, 613, 621, 623, 637, 647, 649, 653, 653, 658, 677, 698, 705, 719, 728, 729, 732, 748, 771, 951, 952, 954, 958, 1174, 1183, 1202, 1204, 1355, 1371, 1406, 1473], "q = (0, 1/2, 0)": [46, 46, 48, 48, 91, 91, 97, 97, 108, 108, 128, 128, 132, 132, 134, 134, 143, 143, 151, 151, 157, 157, 164, 164, 172, 172, 185, 185, 194, 194, 196, 196, 217, 217, 249, 249, 257, 257, 271, 271, 279, 279, 288, 288, 295, 295, 311, 311, 319, 319, 322, 322, 358, 358, 375, 375, 384, 384, 397, 397, 405, 405, 415, 415, 418, 418, 481, 481, 522, 522, 606, 606, 616, 616, 618, 618, 648, 648, 653, 653, 668, 668, 709, 709, 720, 720, 746, 746, 760, 760, 946, 946, 960, 960, 1186, 1186, 1213, 1213, 1356, 1356, 1382, 1382], "q = (1/2, 1/2, 0)": [63, 63, 77, 77, 97, 97, 104, 104, 110, 110, 124, 124, 131, 131, 140, 140, 147, 147, 156, 156, 161, 161, 170, 170, 174, 174, 188, 188, 190, 190, 202, 202, 222, 222, 236, 236, 259, 259, 267, 267, 274, 274, 284, 284, 305, 305, 310, 310, 313, 313, 319, 319, 356, 356, 376, 376, 381, 381, 401, 401, 404, 404, 417, 417, 438, 438, 473, 473, 505, 505, 608, 608, 614, 614, 623, 623, 648, 648, 655, 655, 669, 669, 702, 702, 726, 726, 730, 730, 759, 759, 952, 952, 956, 956, 1178, 1178, 1203, 1203, 1360, 1360, 1437, 1437], "q = (0, 0, 1/2)": [63, 63, 69, 69, 98, 98, 111, 111, 117, 117, 119, 119, 130, 130, 136, 136, 144, 144, 147, 147, 156, 156, 165, 165, 170, 170, 181, 181, 188, 188, 201, 201, 216, 216, 247, 247, 251, 251, 260, 260, 271, 271, 274, 274, 300, 300, 312, 312, 318, 318, 340, 340, 360, 360, 363, 363, 387, 387, 390, 390, 406, 406, 414, 414, 445, 445, 482, 482, 496, 496, 612, 612, 616, 616, 643, 643, 653, 653, 659, 659, 687, 687, 705, 705, 718, 718, 730, 730, 746, 746, 949, 949, 959, 959, 1204, 1204, 1243, 1243, 1354, 1354, 1372, 1372], "q = (0, 1/2, 1/2)": [70, 70, 80, 80, 94, 94, 107, 107, 114, 114, 121, 121, 133, 133, 139, 139, 142, 142, 142, 142, 154, 154, 163, 163, 174, 174, 186, 186, 186, 186, 196, 196, 216, 216, 248, 248, 254, 254, 258, 258, 272, 272, 273, 273, 303, 303, 304, 304, 320, 320, 347, 347, 359, 359, 365, 365, 389, 389, 389, 389, 402, 402, 421, 421, 433, 433, 492, 492, 492, 492, 612, 612, 616, 616, 644, 644, 653, 653, 668, 668, 672, 672, 706, 706, 724, 724, 727, 727, 748, 748, 949, 949, 959, 959, 1214, 1214, 1225, 1225, 1354, 1354, 1375, 1375], "q = (1/2, 0, 1/2)": [75, 75, 91, 91, 100, 100, 112, 112, 121, 121, 128, 128, 132, 132, 133, 133, 145, 145, 156, 156, 162, 162, 168, 168, 172, 172, 184, 184, 191, 191, 198, 198, 220, 220, 242, 242, 256, 256, 261, 261, 274, 274, 277, 277, 292, 292, 300, 300, 321, 321, 331, 331, 353, 353, 378, 378, 384, 384, 389, 389, 407, 407, 415, 415, 446, 446, 476, 476, 494, 494, 610, 610, 615, 615, 646, 646, 653, 653, 659, 659, 690, 690, 702, 702, 712, 712, 726, 726, 752, 752, 947, 947, 958, 958, 1196, 1196, 1200, 1200, 1361, 1361, 1424, 1424], "q = (1/2, 1/2, 1/2)": [87, 87, 88, 88, 102, 102, 108, 108, 117, 117, 124, 124, 132, 132, 136, 136, 145, 145, 157, 157, 160, 160, 172, 172, 180, 180, 184, 184, 188, 188, 198, 198, 216, 216, 244, 244, 253, 253, 262, 262, 276, 276, 277, 277, 293, 293, 298, 298, 320, 320, 330, 330, 354, 354, 377, 377, 386, 386, 390, 390, 413, 413, 415, 415, 436, 436, 486, 486, 489, 489, 610, 610, 615, 615, 646, 646, 654, 654, 671, 671, 673, 673, 704, 704, 712, 712, 730, 730, 751, 751, 947, 947, 958, 958, 1196, 1196, 1200, 1200, 1361, 1361, 1421, 1421]}, "dispersion_cm-1": {"(ζ, 0, 0)": {"ζ = 0": [0, 0, 0, 71, 74, 88, 101, 103, 107, 111, 112, 134, 134, 137, 139, 142, 142, "…", 1222, 1355, 1357, 1365, 1466], "ζ = 1/4*": [30, 37, 70, 78, 83, 91, 97, 105, 110, 114, 115, 124, 125, 140, 140, 145, "…", 1213, 1352, 1364, 1390, 1470], "ζ = 1/2": [45, 52, 84, 87, 97, 99, 101, 104, 112, 113, 119, 119, 123, 136, 139, "…", 1204, 1355, 1371, 1406, 1473]}, "(0, ζ, 0)": {"ζ = 0": [0, 0, 0, 71, 74, 88, 101, 103, 107, 111, 111, 134, 134, 137, 139, 142, 142, "…", 1222, 1355, 1357, 1380, 1384], "ζ = 1/4*": [24, 25, 48, 64, 66, 92, 96, 105, 106, 114, 118, 131, 131, 138, 139, "…", 1220, 1355, 1356, 1381, 1383], "ζ = 1/2": [46, 46, 48, 48, 91, 91, 97, 97, 108, 108, 128, 128, 132, 132, 134, 134, 143, 143, 151, 151, 157, 157, 164, 164, 172, 172, 185, 185, 194, 194, "…", 960, 960, 1186, 1186, 1213, 1213, 1356, 1356, 1382, 1382]}, "(0, 0, ζ)": {"ζ = 0": [0, 0, 0, 71, 74, 94, 101, 103, 107, 111, 114, 134, 134, 137, 139, 142, 142, "…", 1259, 1355, 1357, 1365, 1381], "ζ = 1/4*": [34, 37, 75, 75, 85, 86, 99, 106, 109, 114, 116, 126, 127, 139, 140, 140, "…", 1255, 1354, 1356, 1367, 1378], "ζ = 1/2": [63, 63, 69, 69, 98, 98, 111, 111, 117, 117, 119, 119, 130, 130, 136, 136, 144, 144, 147, 147, 156, 156, 165, 165, 170, 170, 181, 181, 188, 188, "…", 959, 959, 1204, 1204, 1243, 1243, 1354, 1354, 1372, 1372]}}, "density_of_states": {"bin_width_cm-1": 100, "percent_of_modes": [6, 25, 14, 14, 9, 1, 12, 7, 0, 4, 0, 1, 2, 3, 1]}, "mean_frequency_cm-1": 443, "mean_frequency_by_element_cm-1": {"Na": 168, "Er": 144, "B": 902, "Te": 263, "O": 483}, "debye_temperature_of_the_mean_frequency_K": 849, "widest_gap_cm-1": 213, "branch_groups": [{"branches": 34, "range_cm-1": [0, 228], "kinetic_energy_percent": {"Er": 33, "Na": 31, "O": 25}}, {"branches": 36, "range_cm-1": [235, 526], "kinetic_energy_percent": {"O": 83}}, {"branches": 20, "range_cm-1": [594, 781], "kinetic_energy_percent": {"O": 78, "B": 19}}, {"branches": 4, "range_cm-1": [944, 961], "kinetic_energy_percent": {"O": 95}}, {"branches": 4, "range_cm-1": [1174, 1259], "kinetic_energy_percent": {"B": 68, "O": 32}}, {"branches": 4, "range_cm-1": [1351, 1473], "kinetic_energy_percent": {"B": 72, "O": 27}}], "zero_point_energy_meV_per_atom": 82.3, "vibrational_free_energy_meV_per_atom": {"50 K": 82, "100 K": 81, "200 K": 72, "298 K": 56, "600 K": -25, "1000 K": -185}, "vibrational_entropy_J_per_K_mol_atoms": {"50 K": 1.2, "100 K": 4.7, "200 K": 12.1, "298 K": 18.4, "600 K": 32.3, "1000 K": 44.0}, "isochoric_heat_capacity_J_per_K_mol_atoms": {"50 K": 2.8, "100 K": 7.6, "200 K": 13.9, "298 K": 17.4, "600 K": 22.0, "1000 K": 23.7}, "isochoric_specific_heat_at_298_K_J_per_g_K": 0.43, "mean_on_site_force_constant_N_per_m": {"Na": 43, "Er": 265, "B": 625, "Te": 770, "O": 291}, "rms_displacement_along_one_axis_at_298_K_Å": {"Na": 0.127, "Er": 0.064, "B": 0.075, "Te": 0.06, "O": 0.086}, "rms_displacement_along_one_axis_at_0_K_Å": {"Na": 0.07, "Er": 0.029, "B": 0.052, "Te": 0.028, "O": 0.056}, "rms_displacement_by_axis_at_298_K_Å": {"Na": {"a": 0.122, "b": 0.119, "c": 0.142}, "Er": {"a": 0.066, "b": 0.063, "c": 0.062}, "B": {"a": 0.069, "b": 0.078, "c": 0.079}, "Te": {"a": 0.066, "b": 0.056, "c": 0.056}, "O": {"a": 0.085, "b": 0.09, "c": 0.083}}}, "ground_state": {"method": "r²SCAN", "program": "our DFT code", "energy_above_hull_meV_per_atom": 0, "magnetic_order_without_4f_moments": "none"}, "notes_on_the_results": {"notes": ["The zone's boundary is listed only where a wave doubles the cell. The softest mode there has 54% of its kinetic energy on Er, 20% on O and 19% on Te, and moves the atoms mostly along c."]}, "run_times": {"this_property": ["Our DFT code, r²SCAN single point (34 atoms, 32 k-points): 39 s on 4 vCPUs (Intel Xeon).", "Our DFT code, r²SCAN single point, 239 runs: from 8 s (34 atoms, 32 k-points) to 85 s (68 atoms, 16 k-points) on 16 vCPUs, summing to 2.0 h.", "Our DFT code, r²SCAN DFPT permittivity and Born charges with their ground state (34 atoms, 24 k-points, 32-point k-mesh for the field's response in a reduced basis): 6.9 min on 16 vCPUs (Intel Xeon).", "phonopy, phonon spectrum and thermal properties from given force constants (34 atoms): 10 s on 4 vCPUs (AMD EPYC).", "phonopy, phonon density of states from given force constants (34 atoms): 4 s on 4 vCPUs (AMD EPYC).", "phonopy, phonon dispersion from given force constants (34 atoms): 2 s on 4 vCPUs (AMD EPYC).", "Together these used 35 vCPU-hours."]}}